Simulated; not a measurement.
{"formula": "CoInTeO6", "space_group": "P312", "property": "Seebeck coefficient against doping and temperature", "of": {"carriers": "holes"}, "method": {"name": "Boltzmann equation at a constant relaxation time, on r²SCAN+U's bands with spin–orbit coupling", "program": "The DFT code and BoltzTraP2 26.3.1", "known_error": "In our only tests with gaps over 1 eV in r²SCAN, on three oxides and TiCoSb, whose gaps reach 2.2 eV, it fell short of all 14 measured coefficients, typically by a third."}, "notes": ["BoltzTraP2 interpolated the bands from 150 k-points that symmetry leaves distinct, and misses further points near the edges by about 1 meV.", "Each mass is that of one parabolic band with as many holes and the same conductivity or Seebeck coefficient.", "The values without an axis are for grains of all orientations side by side.", "While one sign of carrier conducts, the coefficient depends on how the relaxation time changes with energy, and not on its length. The second set of values has scattering in proportion to the density of states, which in doped crystals missed measurements by more, nearly always falling short, and sometimes had the wrong sign.", "Doping only moves the Fermi level in the static crystal's bands, which is crude at 10²¹ per cm³. Phonon drag and polarons are left out, and whether the crystal can be so doped or so heated isn't calculated.", "The remaining notes are on the crystal's structure and ground state.", "In a compound of low-spin Fe, Co or Ni without moments, the gap in r²SCAN+U can be too wide as well as too narrow."], "caution": "Some of these results are doubtful; see the notes after them.", "structure": {"cell": {"a": 4.982, "c": 4.623}, "sites": [["Co", "1a", 0, 0, 0], ["In", "1d", "1/3", "2/3", 0.5], ["Te", "1e", "2/3", "1/3", 0], ["O", "6l", 0.3301, 0.0239, 0.7729]], "relaxed_in": "r²SCAN+U (U = 2.3 eV on Co)", "starting_structure": "a guess, made by putting other elements into another crystal's structure, and relaxing or resizing it with learned potentials"}, "values": {"net_doping_per_cm3": [1e+18, 1e+19, 1e+20, 1e+21], "seebeck_coefficient_microvolt_per_K": {"300 K": [718, 520, 325, 155], "600 K": [815, 617, 419, 227], "900 K": [856, 658, 460, 263]}, "seebeck_coefficient_with_scattering_by_density_of_states_microvolt_per_K": {"300 K": [635, 437, 244, 76], "600 K": [742, 544, 346, 161], "900 K": [802, 603, 406, 213]}, "seebeck_coefficient_by_axis_microvolt_per_K": {"a": {"300 K": [724, 526, 331, 163], "600 K": [823, 625, 427, 234], "900 K": [859, 661, 462, 265]}, "c": {"300 K": [712, 514, 319, 148], "600 K": [808, 609, 412, 220], "900 K": [854, 655, 457, 261]}}, "conductivity_over_relaxation_time_1e18_per_ohm_m_s": {"300 K": [0.0088, 0.088, 0.87, 8.0], "600 K": [0.0066, 0.066, 0.65, 6.1], "900 K": [0.0051, 0.051, 0.51, 4.9]}, "conductivity_over_relaxation_time_by_axis_1e18_per_ohm_m_s": {"a": {"300 K": [0.0062, 0.062, 0.62, 5.8], "600 K": [0.0049, 0.049, 0.49, 4.7], "900 K": [0.0039, 0.039, 0.39, 3.8]}, "c": {"300 K": [0.014, 0.14, 1.4, 12], "600 K": [0.0098, 0.098, 0.97, 9.0], "900 K": [0.0074, 0.074, 0.74, 7.0]}}, "fermi_level_below_the_valence_band_top_eV": {"300 K": [-0.15, -0.09, -0.02, 0.05], "600 K": [-0.36, -0.24, -0.12, 0.0], "900 K": [-0.61, -0.43, -0.25, -0.06]}, "conductivity_mass_in_electron_masses": {"300 K": [3.2, 3.2, 3.2, 3.5], "600 K": [4.3, 4.3, 4.3, 4.6], "900 K": [5.5, 5.5, 5.5, 5.8]}, "seebeck_mass_in_electron_masses": {"300 K": [5.7, 5.7, 5.8, 6.4], "600 K": [6.0, 6.0, 6.1, 6.1], "900 K": [5.5, 5.5, 5.5, 5.4]}, "highest_power_factor_over_relaxation_time_1e10_W_per_m_K2_s": {"300 K": 19, "600 K": 32, "900 K": 34}, "doping_at_that_power_factor_per_cm3": {"300 K": 1e+21, "600 K": 1e+21, "900 K": 1e+21}, "seebeck_coefficient_at_that_power_factor_microvolt_per_K": {"300 K": 155, "600 K": 227, "900 K": 263}, "gap_of_these_bands_eV": 2.28}, "ground_state": {"method": "r²SCAN+U", "program": "dft", "energy_above_hull_meV_per_atom": 0, "magnetic_order": "none"}, "notes_on_the_results": {"notes": ["The bands have a gap of 2.28 eV, against a gap of 2.28 eV without spin–orbit coupling.", "Within 0.3 eV of their top, the valence bands have maxima at a point near k = (0.67, −0.33, 0.32) (2 valleys), at M (one valley, in one spin–orbit branch, 0.09 eV lower), at M (3 valleys, in one spin–orbit branch, 0.09 eV lower) and at a point near k = (0.67, −0.33, 0.13) (2 valleys, 0.17 eV lower). Here k is in the reciprocal axes of the conventional cell. Valleys with a barrier of under 15 meV between them count as one. Where the coupling parts the spins, a valley that is named for a point may lie beside it.", "The highest power factor is sought among the dopings of 10¹⁷ to 10²¹ per cm³ that give the coefficient the carriers' own sign, and leave the Fermi level within 0.5 eV of the gap. At 300, 600 and 900 K it is still rising at one of those limits."]}, "run_times": {"this_property": ["r²SCAN+U+SOC single point with band energies, 2 runs (9 atoms, 5×5×5 k-mesh): 12 s (bands at 65 k-points) and 15 s (bands at 110 k-points) on 16 vCPUs (AMD EPYC).", "r²SCAN+U+SOC single point with band energies (9 atoms, 5×5×5 k-mesh, bands at 15 k-points): 19 s on 4 vCPUs (AMD EPYC).", "BoltzTraP2, band interpolation and Boltzmann transport (9 atoms, 16 bands, 150 irreducible k-points): 14 s on 4 vCPUs (AMD EPYC).", "BoltzTraP2, band interpolation and search for valleys (9 atoms, 16 bands, 150 irreducible k-points): 5 s on 4 vCPUs (AMD EPYC).", "Together these used 9.7 vCPU-minutes."]}}